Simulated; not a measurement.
{"formula": "InN", "space_group": "Fm-3m", "property": "spin–orbit splittings at the band edges", "method": {"name": "r²SCAN with spin–orbit coupling", "program": "dft", "known_error": "In our tests on 11 semiconductors with no atom heavier than tellurium, r²SCAN's split-off energies were typically 5% under the measured ones (in Carrier and Wei, arXiv:cond-mat/0403409), while its gaps are usually too narrow, and its spin splittings have had only one test against measurement (Sakano et al., arXiv:1205.3005)."}, "notes": ["The bands, and so the gap, were made self-consistent with spin–orbit coupling, with no atom moved.", "The crystal has an inversion, which with time reversal keeps every level twofold, so no band's spins are split.", "The remaining notes are on the crystal's structure and ground state.", "A real form can lie above another if it is made at high pressure or temperature. DFT can also misrank two forms, as r²SCAN puts rutile above anatase, and hcp Co above bcc."], "caution": "The crystal's structure or ground state is in some doubt; see the notes after the results.", "structure": {"cell": {"a": 4.655}, "sites": [["In", "4a", 0, 0, 0], ["N", "4b", 0.5, 0.5, 0.5]], "relaxed_in": "r²SCAN", "starting_structure": "a calculated one from the Materials Project"}, "values": {"r²SCAN_gap_without_the_coupling_eV": 0.42, "r²SCAN_gap_with_the_coupling_eV": 0.41, "valence_top_at": "L", "conduction_bottom_at": "Γ", "valence_spin_splitting_meV": 0, "valence_spin_splitting_coefficient_α_eV_Å": 0, "conduction_spin_splitting_meV": 0, "conduction_spin_splitting_coefficient_α_eV_Å": 0}, "measured": ["Measured on InN (wurtzite, P63mc): band gap 0.7 eV (298 K, approximate).", "Measured on InN (phase not stated): band gap 0.7 eV (approximate, revised value).", "Measured on InN (phase not stated): band gap 0.7 eV (typical value)."], "ground_state": {"method": "r²SCAN", "program": "dft", "energy_above_hull_meV_per_atom": 169, "magnetic_order": "none"}, "notes_on_the_results": {"notes": ["Without the coupling, neither edge is a threefold level that lies clear of the other bands, so no split-off energy is given.", "The remaining notes are on the crystal's structure and ground state.", "The crystal lies 169 meV per atom above another structure of this formula, a measured one (COD 1010169) in space group P6_3mc.", "In r²SCAN, a gap as narrow as this crystal's is often half the real one, or less."]}, "run_times": {"this_property": ["r²SCAN+SOC single point with band energies (2 atoms, 8×8×8 k-mesh, with a search for the band edges over many further k-points): 4 s on 4 vCPUs (AMD EPYC)."]}}